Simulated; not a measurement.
{"formula": "TiRhGa", "space_group": "P-62m", "property": "plasma frequency and Fermi velocity", "method": {"name": "r²SCAN", "program": "The DFT code and BoltzTraP2 26.3.1", "known_error": "In our tests on 28 metals, its plasma frequencies missed the measured ones by 13% in the median and were mostly too high, most of all in the magnets Fe and FeSn, at 1.7 and 2.6 times the measured."}, "notes": ["BoltzTraP2 interpolated the bands from 2015 irreducible k-points. The sums over the Fermi surface are at 300 K, without spin–orbit coupling. The plasma frequency is Drude's, unscreened. All electrons are taken to have one mean free path λ, which isn't calculated. Correlations that make electrons heavier are left out."], "structure": {"cell": {"a": 7.209, "c": 2.96}, "sites": [["Ti", "3f", 0.378, 0, 0], ["Rh", "1a", 0, 0, 0], ["Rh", "2d", "1/3", "2/3", 0.5], ["Ga", "3g", 0.71, 0, 0.5]], "relaxed_in": "r²SCAN", "starting_structure": "a calculated one from the Open Quantum Materials Database"}, "values": {"plasma_frequency_eV": 1.68, "rms_fermi_velocity_1e5_m_per_s": 2.41, "resistivity_times_mean_free_path_1e-16_ohm_m2": 48.5, "lowest_plasma_frequency_eV": 1.65, "highest_plasma_frequency_eV": 1.73, "resistivity_times_mean_free_path_along_best_axis_1e-16_ohm_m2": 46.4, "resistivity_times_mean_free_path_along_worst_axis_1e-16_ohm_m2": 49.6}, "ground_state": {"method": "r²SCAN", "program": "dft", "energy_above_hull_meV_per_atom": 3, "magnetic_order": "none"}, "notes_on_the_results": {"notes": ["The plasma frequency is 1.65 eV in the ab plane and 1.73 along c, with a root mean square of 1.68. On their own k-mesh, these sums have 0.28 states per eV and atom at the Fermi level.", "The resistivity times λ is 49.6 × 10⁻¹⁶ Ω m² in the ab plane and 46.4 along c, with a harmonic mean of 48.5."]}, "run_times": {"this_property": ["r²SCAN single point with band energies, 2 runs (9 atoms, 468 k-points): 20 s (bands at 72 k-points) and 26 s (bands at 144 k-points) on 4 vCPUs (AMD EPYC).", "r²SCAN single point with band energies, 8 runs (9 atoms, 468 k-points): from 17 s (bands at 320 k-points) to 30 s (bands at 1,008 k-points) on 16 vCPUs (AMD EPYC), summing to 2.9 min.", "BoltzTraP2, band interpolation and Boltzmann transport, 5 runs (9 atoms, 7 bands): from 4 s (72 irreducible k-points) to 46 s (2,015 irreducible k-points) on 4 vCPUs (AMD EPYC), summing to 75 s.", "Together these used 54 vCPU-minutes."]}}